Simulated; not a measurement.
{"formula": "Y4PdS3", "space_group": "Cmmm", "property": "Bader charges", "method": {"name": "r²SCAN, with Bader's analysis of the density", "program": "our DFT code", "known_error": "In our tests on over 100 crystals, our DFT code's and VASP's mean charges of an element differed by 0.01 e in the median, and by about 0.3 e at most, in perchlorates, where our DFT code's match a calculation with all the electrons."}, "notes": ["A Bader charge is not an oxidation state: in a salt it's usually smaller, and in an alloy it also counts how the atoms share the space.", "Our own script averages the atoms' charges, and gives any maximum of the density on a bond between two like atoms of a non-metal or metalloid to those atoms.", "Electrons between the atoms, as in an electride, count as an atom's unless the density has a maximum there."], "values": {"mean_charges_e": {"Y": 1.75, "Pd": -2.01, "S": -1.66}, "mean_basin_volumes_Å3": {"Y": 15.4, "Pd": 31.6, "S": 27.5}}, "structure": {"cell": {"a": 8.008, "b": 11.254, "c": 3.901}, "sites": [["Y", "4g", 0.2504, 0, 0], ["Y", "4j", 0, 0.2476, 0.5], ["Pd", "2c", 0.5, 0, 0.5], ["S", "2d", 0, 0, 0.5], ["S", "4e", 0.25, 0.25, 0]], "relaxed_in": "r²SCAN", "starting_structure": "a calculated one from the Alexandria database"}, "ground_state": {"method": "r²SCAN", "program": "our DFT code", "energy_above_hull_meV_per_atom": 42, "magnetic_order": "none"}, "run_times": {"this_property": ["Our DFT code, r²SCAN single point with Bader charges (8 atoms, 540 k-points): 22 s on 4 vCPUs (AMD EPYC)."]}}